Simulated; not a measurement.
{"formula": "HgCd3Te4", "space_group": "P-43m", "property": "band gap under pressure", "method": {"name": "r²SCAN+rVV10, from cells of slightly less and more volume with the shape and atoms relaxed, at 0 K", "program": "dft", "known_error": "In our tests of r²SCAN on nine mostly stiff crystals without moments, the gap's dE/d ln V was on average 1.0 eV from the measured one and its dE/dP 7 meV per GPa, though a soft crystal's error per GPa can be many times that."}, "notes": ["The remaining notes are on the crystal's structure and ground state.", "The ground state's two gaps alone don't show whether spin–orbit coupling has inverted the bands.", "Without spin–orbit coupling, a narrow gap in r²SCAN+rVV10 of a compound of Sb, Te, Hg or Tl can be too wide as well as too narrow.", "With spin–orbit coupling a gap in r²SCAN+rVV10 is usually too narrow, unless the bands are inverted, so it needn't be nearer the real one than the gap without."], "caution": "Some of these results are doubtful; see the notes after them.", "structure": {"cell": {"a": 6.519}, "sites": [["Hg", "1a", 0, 0, 0], ["Cd", "3c", 0, 0.5, 0.5], ["Te", "4e", 0.2506, 0.2506, 0.2506]], "relaxed_in": "r²SCAN+rVV10", "starting_structure": "an ordered model of a disordered alloy, made by putting other elements into a structure from the Materials Project or the Crystallography Open Database and relaxing it with the learned potential PET-OMat"}, "values": {"gap_slope_with_pressure_meV_per_GPa": 66.4, "gap_slope_with_log_volume_eV": -2.85, "least_direct_gap_slope_with_log_volume_eV": -2.85, "hydrostatic_bulk_modulus_GPa": 42.9}, "ground_state": {"method": "r²SCAN+rVV10", "program": "dft", "energy_above_hull_meV_per_atom": 4, "band_gap_eV": 0.71, "band_gap_with_spin_orbit_eV": 0.45, "magnetic_order": "none"}, "notes_on_the_results": {"notes": ["With 2% less and more volume (steps of 0.02 in ln V), and the shape and atoms relaxed, the pressure changes by +0.90 and −0.82 GPa, which is a bulk modulus of 42.9 GPa.", "The r²SCAN+rVV10 gap changes by +57 meV when squeezed and by −57 meV when stretched, so dE/d ln V is −2.85 eV and dE/dP is 66.4 meV per GPa.", "The gap stays direct, so the least direct gap has nearly the same slope.", "Spin–orbit coupling may invert the bands, and these values, which leave it out, could then be far off."]}, "run_times": {"this_property": ["r²SCAN+rVV10 relaxation in a fixed cell, 3 runs (8 atoms, 128 k-points, 1 step): 10 to 12 s each on 4 vCPUs (AMD EPYC), summing to 34 s.", "r²SCAN+rVV10 single point with band energies, 3 runs (8 atoms, 5×5×5 k-mesh, bands at 26 k-points): 13 to 14 s each on 4 vCPUs (AMD EPYC), summing to 40 s.", "Together these used 4.9 vCPU-minutes."]}}